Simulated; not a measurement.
{"formula": "Sc8CoNi2", "space_group": "C2/m", "property": "magnetic moments under pressure", "method": {"name": "r²SCAN, from cells of slightly less and more volume with the shape and atoms relaxed, at 0 K", "program": "dft", "known_error": "In our tests of r²SCAN on three strongly magnetic metals, the net moment's fall with pressure was within 12% of the measured one in two of them, but three times too small in YFe₂, and in 29 crystals whose d ln m/d ln V was 1 or more, another meta-GGA found no magnetic order in half, and typically differed by a factor of two in the rest."}, "notes": ["The remaining notes are on the crystal's structure and ground state.", "r²SCAN puts the magnetic metals Cr, Fe and Co too low in energy beside many of their compounds, so one that has been made can seem unstable, most of all where that element is among its competing phases.", "r²SCAN can give a metal moments that are too large, or that the real one lacks, and can choose the wrong order."], "caution": "The crystal's structure or ground state is in some doubt; see the notes after the results.", "values": {"log_moment_slope_with_log_volume": 4.97, "hydrostatic_bulk_modulus_GPa": 73.5}, "structure": {"cell": {"a": 15.629, "b": 4.671, "c": 6.19, "beta": 108.97}, "sites": [["Sc", "4i", 0.0968, 0, 0.4467], ["Sc", "4i", 0.1696, 0, 0.9714], ["Sc", "4i", 0.3036, 0, 0.6923], ["Sc", "4i", 0.4676, 0, 0.2068], ["Co", "2a", 0, 0, 0], ["Ni", "4i", 0.318, 0, 0.304]], "relaxed_in": "r²SCAN", "starting_structure": "a calculated one from the Alexandria database"}, "ground_state": {"method": "r²SCAN", "program": "dft", "energy_above_hull_meV_per_atom": 3, "magnetic_order": "ferrimagnetic", "kind_of_order_is_decided_in_this_method": false}, "notes_on_the_results": {"notes": ["With 2% less and more volume (steps of 0.02 in ln V), and the shape and atoms relaxed, in the same magnetic order, the pressure changes by +1.52 and −1.42 GPa, which is a bulk modulus of 73.5 GPa. Each 1% of volume changes a by 0.37%, b by 0.29% and c by 0.33%, and the angles too.", "The integral of the spin density's size, which is 0.22 μB per atom, changes by −10.39% when squeezed and by +9.47% when stretched, so d ln m/d ln V is 4.97. The net moment changes by −0.051 and +0.056 μB per formula unit.", "The remaining notes are on the crystal's structure and ground state.", "The magnetic order is undecided, since the lowest states are too close to rank with confidence."]}, "run_times": {"this_property": ["r²SCAN relaxation in a fixed cell, 7 runs (11 atoms, 432 k-points, spin-polarised): from 53 s (2 steps) to 2.0 min (4 steps) on 16 vCPUs (AMD EPYC), summing to 9.2 min."]}}